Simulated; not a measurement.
{"formula": "DyPt4In", "space_group": "F-43m", "property": "plasma frequency and Fermi velocity", "method": {"name": "r²SCAN", "program": "Our DFT code and BoltzTraP2 26.3.1", "known_error": "In our tests on 28 metals, its plasma frequencies missed the measured ones by 13% in the median and were mostly too high, most of all in the magnets Fe and FeSn, at 1.7 and 2.6 times the measured."}, "notes": ["BoltzTraP2 interpolated the bands from 72 irreducible k-points. The sums over the Fermi surface are at 300 K, without spin–orbit coupling. The plasma frequency is Drude's, unscreened. All electrons are taken to have one mean free path λ, which isn't calculated. Correlations that make electrons heavier are left out.", "The remaining notes are on the crystal's structure and ground state.", "Dy is calculated as trivalent, with its 4f electrons held in the core, so their moment and levels are left out. Its PAW file is pslibrary's, regenerated with an added f projector that was set by agreement with VASP.", "The ground state's values with spin–orbit coupling are our DFT code's without it, plus the changes that VASP finds in r²SCAN, since our DFT code can't add it with our PAW files that hold 4f electrons in the core."], "values": {"plasma_frequency_eV": 3.73, "rms_fermi_velocity_1e5_m_per_s": 4.07, "resistivity_times_mean_free_path_1e-16_ohm_m2": 15.0}, "structure": {"cell": {"a": 7.579}, "sites": [["Dy", "4a", 0, 0, 0], ["Pt", "16e", 0.6246, 0.6246, 0.6246], ["In", "4c", 0.25, 0.25, 0.25]], "relaxed_in": "r²SCAN", "starting_structure": "a calculated one from the Materials Project"}, "ground_state": {"method": "r²SCAN", "program": "our DFT code", "energy_above_hull_meV_per_atom": 65, "magnetic_order_without_4f_moments": "none"}, "notes_on_the_results": {"notes": ["On their own k-mesh, these sums have 0.58 states per eV and atom at the Fermi level."]}, "run_times": {"this_property": ["Our DFT code, r²SCAN single point with band energies, 3 runs (6 atoms, 432 k-points): from 9 s (bands at 35 k-points) to 38 s (bands at 320 k-points) on 4 vCPUs (AMD EPYC), summing to 65 s.", "BoltzTraP2, band interpolation and Boltzmann transport, 2 runs (6 atoms, 3 bands): 5 s (35 irreducible k-points) and 5 s (72 irreducible k-points) on 4 vCPUs (AMD EPYC).", "Together these used 5.0 vCPU-minutes."]}}